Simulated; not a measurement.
{"formula": "BaCaHgSb2", "space_group": "Cmc2_1", "property": "Mössbauer parameters", "of": {"nucleus": "121Sb"}, "method": {"name": "r²SCAN+rVV10", "program": "dft", "known_error": "In our tests its isomer shifts missed 16 measured ones by 0.5 mm/s on average, and its quadrupole couplings missed 83 measured ones of various elements, three of them Sb's, by 10% in the median."}, "notes": ["The parameters are for atoms at rest. Velocities are for the γ ray of 37.13 keV. The coupling is eQVzz, for the ground level's tabulated quadrupole moment Q of −543 mb (Stone, IAEA, INDC(NDS)-0833, 2021). A site's number counts its element's sites in the structure's order.", "The isomer shift is against InSb, from the density at the nucleus by a straight line that is fitted to the measured shifts of 16 sites. In our tests that line put InSb itself at +0.47 mm/s, and not at zero. How well it ranks similar crystals hasn't been tested.", "Spin–orbit coupling is left out, which can move the gradients at and beside Hg and Sb. In our tests it moved some heavy elements' by next to nothing, and Bi's in Bi₂Se₃ by over half.", "The remaining notes are on the crystal's structure and ground state.", "The ground state's two gaps alone don't show whether spin–orbit coupling has inverted the bands.", "With spin–orbit coupling a gap in r²SCAN+rVV10 is usually too narrow, unless the bands are inverted, so it needn't be nearer the real one than the gap without."], "caution": "The crystal's structure or ground state is in some doubt; see the notes after the results.", "values": {"sites": {"Sb1": {"isomer_shift_mm_per_s": 0.58, "quadrupole_coupling_mm_per_s": 11.07, "Vzz_1e21_V_per_m2": -25.2, "asymmetry": 0.46, "Vzz_axis": "at 87° to its shortest bond (to Hg)"}, "Sb2": {"isomer_shift_mm_per_s": 0.7, "quadrupole_coupling_mm_per_s": -9.43, "Vzz_1e21_V_per_m2": 21.5, "asymmetry": 0.73, "Vzz_axis": "at 24° to its shortest bond (to Hg)"}}, "mean_isomer_shift_mm_per_s": 0.64}, "structure": {"cell": {"a": 4.717, "b": 18.631, "c": 7.409}, "sites": [["Ba", "4a", 0, 0.1978, 0], ["Ca", "4a", 0, 0.0182, 0.307], ["Hg", "4a", 0, 0.4035, 0.1466], ["Sb", "4a", 0, 0.1658, 0.5167], ["Sb", "4a", 0, 0.4406, 0.5311]], "relaxed_in": "r²SCAN+rVV10", "starting_structure": "a calculated one from the Open Quantum Materials Database"}, "ground_state": {"method": "r²SCAN+rVV10", "program": "dft", "energy_above_hull_meV_per_atom": 0, "magnetic_order": "none"}, "notes_on_the_results": {"notes": ["By Löwdin's projections, Sb1's valence shell holds 1.64 s and 4.12 p electrons, of which the p orbital along the axis of Vzz holds 1.48 electrons, and the two across it 1.32 each on average; Sb2's valence shell holds 1.61 s and 4.16 p electrons, of which the p orbital along the axis of Vzz holds 1.30 electrons, and the two across it 1.43 each on average. These counts move charge from anions to cations, so they compare only between sites with like neighbours, and to about 0.03 electron. In our tests an imbalance of under 0.2 electron followed the gradient poorly. In a few test crystals an s electron was worth about −19 mm/s of shift, and a p electron +1.", "The remaining notes are on the crystal's structure and ground state.", "In r²SCAN+rVV10, a gap as narrow as this crystal's is often half the real one, or less."]}, "run_times": {"this_property": ["r²SCAN+rVV10 single point with electric field gradients (10 atoms, 120 k-points): 26 s on 4 vCPUs (AMD EPYC).", "r²SCAN+rVV10 single point (10 atoms, 120 k-points): 37 s on 4 vCPUs (AMD EPYC).", "Together these used 4.2 vCPU-minutes."]}}